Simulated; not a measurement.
{"formula": "CaAlSi", "space_group": "P-6m2", "property": "surface energy and work function", "of": {"face": "(1 0 -1 1)", "terminations": ["Al, with Ca at 0.47 Å beneath it as cut", "Si, with Ca at 0.47 Å beneath it as cut"]}, "method": {"name": "r²SCAN on a slab", "program": "dft", "known_error": "In our r²SCAN tests, work functions were 0.2 eV too low on average and up to 0.7 (37 faces of 16 crystals), and five elements' mean surface energies within 21% of measurement; compounds' are untested."}, "notes": ["The surface stress is rough: in our test on one face of a metal, it went from 0.8 to 1.9 N/m with the mesh and the thickness.", "The cut breaks 12.5 Ca–Al (3.27 Å), 12.5 Ca–Si (3.27 Å) and 4.2 Al–Si (2.42 Å) bonds per nm², for the two new faces together.", "The slab's two sides differ, so its energy and stress are their means, and any pair of numbers is in the order of the terminations.", "The slab is bare and stoichiometric. A learned potential (PET-OMat) chose its cut and starting positions, from which r²SCAN relaxed it, with its middle held. A reconstruction may have been missed, and no other thickness was tried."], "structure": {"cell": {"a": 4.193, "c": 4.396}, "sites": [["Ca", "1a", 0, 0, 0], ["Al", "1d", "1/3", "2/3", 0.5], ["Si", "1f", "2/3", "1/3", 0.5]], "relaxed_in": "r²SCAN", "starting_structure": "a calculated one from the Materials Project", "slab": {"atoms": 18, "thickness_A": 16.8, "surface_cell": {"a": 4.19, "b": 6.07, "gamma": 69.8}}}, "values": {"mean_surface_energy_J_per_m2": 0.82, "work_function_eV": [3.88, 4.05], "mean_tensile_surface_stress_averaged_over_directions_N_per_m": 0.8, "outer_atoms_move_out_from_slab_middle_A": [{"Al": -0.02}, {"Si": -0.08}]}, "ground_state": {"method": "r²SCAN", "program": "dft", "energy_above_hull_meV_per_atom": 0, "magnetic_order": "none"}, "run_times": {"this_property": ["The learned potential PET-OMat, first guess at the structure, which DFT may not use (3 atoms): 11 s on 4 vCPUs (AMD EPYC).", "The learned potential PET-OMat, screening and relaxations of candidate slabs, 3 runs (at most 112 atoms): from 37 s (1 face) to 1.8 min (12 faces) on 16 vCPUs, summing to 3.0 min.", "r²SCAN relaxation in a fixed cell, 4 runs (cell with vacuum): from 10 s (12 atoms, 81 k-points, 4 steps) to 35 s (18 atoms, 81 k-points, 4 steps) on 16 vCPUs (AMD EPYC), summing to 82 s.", "r²SCAN single point, 5 runs: from 9 s (3 atoms, 2,535 k-points) to 65 s (3 atoms, 4,056 k-points) on 4 vCPUs (AMD EPYC), summing to 3.0 min.", "r²SCAN single point, 3 runs (cell with vacuum): from 11 s (12 atoms, 169 k-points) to 31 s (18 atoms, 169 k-points) on 16 vCPUs (AMD EPYC), summing to 60 s.", "Together these used 99 vCPU-minutes.", "These runs were for 4 cuts of its faces together."]}}